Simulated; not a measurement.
{"formula": "TmPtAl", "space_group": "Pnma", "property": "relaxed structure and formation energy", "method": {"name": "r²SCAN", "program": "our DFT code", "known_error": "On compounds of trivalent lanthanides with 4f in the core in our tests, it missed measured volumes by 1.5% and five formation enthalpies by 0.1 eV per atom on average. Its competing phases and elements may have used one too. Put on one zero, their energies agreed within 0.13 meV per atom in nine of ten, but about one magnetic run in fifty ended in another state."}, "notes": ["A learned potential took the relaxation's first steps, and DFT finished it. No distortion of lower symmetry was looked for, except any that an order of spins or orbitals brings, so the crystal may be unstable against one.", "The values with spin–orbit coupling rest on a further run, with no atom moved. All the others leave it out. In our tests on six compounds, our DFT code and VASP differed by 0.01 eV per atom on average in the coupling's effect on the formation energy. The coupling's change in the states at the Fermi level is from a coarse mesh of k-points, which in our tests left it up to 0.06 per eV per atom off.", "The hull is built from a list of measured and predicted phases of these elements, in the same method. Most of those were relaxed by a learned potential and then loosely by DFT, which in a few left the potential's cell as it was.", "The states at the Fermi level are averaged over about 0.1 eV.", "The formation energy is relative to hcp Tm (taken without spin, though weak 5d moments would lower it by about 25 meV per atom), fcc Pt and fcc Al.", "Tm is calculated as trivalent, with its 4f electrons held in the core, so their moment and levels are left out. Its PAW file is pslibrary's, regenerated with an added f projector that was set by agreement with VASP.", "Holding 4f in the core leaves false steps in formation energy from one lanthanide to the next. The energy above the hull mostly cancels these steps. A frozen 4f shell overstates the lanthanides' contraction. In our r²SCAN tests against measured cells, insulators' volumes were typically 2% too large with Pr or Nd and 1 to 2% too small with Dy to Tm, against 0.5% too large with Y, La or Lu.", "Its values with spin–orbit coupling are our DFT code's without it, plus the changes that VASP finds in r²SCAN, since our DFT code can't add it with our PAW files that hold 4f electrons in the core."], "caution": "Some of these results are doubtful; see the notes after them.", "values": {"formation_energy_eV_per_atom": -1.291, "energy_above_hull_meV_per_atom": 0, "band_gap_eV": 0.0, "states_at_fermi_level_per_eV_per_atom": 0.39, "unenhanced_sommerfeld_coefficient_mJ_per_K2_per_mol_of_atoms": 0.93, "density_g_per_cm3": 11.44, "volume_Å3_per_atom": 18.92, "magnetic_order_without_4f_moments": "none", "formation_energy_with_spin_orbit_eV_per_atom": -1.277, "band_gap_with_spin_orbit_eV": 0.0, "states_at_fermi_level_with_spin_orbit_per_eV_per_atom": 0.39, "dimensions_of_bonding": 3, "is_polar": false, "nearest_neighbours_Å": {"Pt–Al": 2.57, "Tm–Pt": 2.81}, "neighbours": {"Tm": "5 Pt (1 at 2.81, 2 at 3.00 and 2 at 3.01 Å), 6 Al at 3.03 to 3.24 Å and 4 Tm at 3.55 Å", "Pt": "4 Al (1 at 2.57, 1 at 2.59 and 2 at 2.65 Å) and 5 Tm (1 at 2.81, 2 at 3.00 and 2 at 3.01 Å)", "Al": "4 Pt (1 at 2.57, 1 at 2.59 and 2 at 2.65 Å), 6 Tm at 3.03 to 3.24 Å and 2 Al at 3.08 Å [distorted cuboctahedron]"}, "shortest_distances_of_other_pairs_Å": {"Pt–Pt": 3.94}, "lowest_mixture_of_other_formulas": [{"formula": "TmPtAl2", "space_group": "Cmcm", "share_of_atoms": 0.667, "formation_energy_eV_per_atom": -1.091, "structure_is_by_analogy": true}, {"formula": "TmPt", "space_group": "Pnma", "share_of_atoms": 0.333, "formation_energy_eV_per_atom": -1.453, "structure_is_from": "the Materials Project"}], "energy_above_that_mixture_meV_per_atom": -79}, "structure": {"cell": {"a": 6.77, "b": 4.366, "c": 7.681}, "sites": [["Tm", "4c", 0.0292, 0.25, 0.1808], ["Pt", "4c", 0.2688, 0.25, 0.8817], ["Al", "4c", 0.1435, 0.25, 0.5626]], "relaxed_in": "r²SCAN", "before_relaxation": {"source": "a calculated one from the Materials Project", "space_group": "Pnma", "cell": {"a": 6.797, "b": 4.354, "c": 7.678}, "sites": [["Tm", "4c", 0.0284, 0.25, 0.1809], ["Pt", "4c", 0.2697, 0.25, 0.8821], ["Al", "4c", 0.1435, 0.25, 0.5633]]}}, "notes_on_the_results": {"notes": ["Learned potentials relaxed some other structures of this formula and put them higher, and DFT didn't calculate them, so one may still be lower. The nearest is in space group P-62m, and is estimated to lie about 30 meV per atom higher.", "The relaxed crystal is itself among the listed phases, one from the Materials Project, and the Materials Project or the COD lists a sample in its space group.", "No lower state came from starting with parallel spins."]}, "run_times": {"relaxation_and_ground_state": ["The learned potential PET-OMat, first guess at the structure, which DFT may not use (12 atoms): 13 s on 4 vCPUs (AMD EPYC).", "Our DFT code, r²SCAN single point, 4 runs (12 atoms): from 11 s (144 k-points, light settings) to 19 s (144 k-points, spin-polarised, light settings) on 4 vCPUs (AMD EPYC), summing to 60 s.", "Our DFT code, r²SCAN single point (12 atoms, 400 k-points): 9 s on 16 vCPUs (AMD EPYC).", "Our DFT code, r²SCAN relaxation (12 atoms, 168 k-points, 5 steps): 10 s on 16 vCPUs (AMD EPYC).", "Our DFT code, r²SCAN single point with band energies (12 atoms, 210 k-points, bands at 184 k-points): 12 s on 16 vCPUs (AMD EPYC)."]}}